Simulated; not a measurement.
{"formula": "Y5Zn4Al", "space_group": "P4/mmm", "property": "optical response and colour of a metal", "method": {"name": "r²SCAN", "program": "dft", "known_error": "In our tests on 21 metals, its reflectance near 633 nm missed the measured one by 4 percentage points in the median, but by 19 to 28 in copper, TiN and AuAl₂, and in an earlier test by 38 in VN."}, "notes": ["The spectrum is that of independent particles, without local fields or spin–orbit coupling. The free electrons' damping isn't calculated, but taken as 0.1 eV. The transitions between bands are smeared by 0.1 eV, and their lifetimes, which would smooth peaks and dips, are left out.", "A reflectance is a flat surface's at normal incidence, and the colour is that of its mirror reflection in daylight. They and ε are means over polarisations. The film is free-standing and has that mean ε, and the sunlight is AM1.5G. The sphere is far smaller than the wavelength, and a value for a range is a mean over photon energy.", "The lowest plasmon is taken as the first energy at which ε₁ rises through zero with an ε₂ under 2, or under 5 if that zero is sharp. The strongest peak of energy loss can lie far higher. Over 8 eV ε₁ often grazes zero, so the plasmon can be many eV wide, and another zero could have counted. Its energy hasn't been tested against measurement."], "values": {"unscreened_plasma_energy_of_free_electrons_eV": 3.62, "least_unscreened_plasma_energy_over_polarisations_eV": 3.09, "polarisation_of_plasmon_and_onset": "across c", "lowest_plasmon_eV": 12.86, "interband_onset_eV": null, "reflectance_percent": {"450 nm": 51, "550 nm": 51, "633 nm": 53, "650 nm": 53}, "permittivity_at_633_nm": {"ε1": 2.0, "ε2": 21}, "interband_ε2": {"0.5 eV": 17, "0.75 eV": 9.3, "1 eV": 12, "1.25 eV": 19, "1.5 eV": 24, "2 eV": 21, "3 eV": 14, "5 eV": 4.6}, "colour_CIELAB": {"L*": 77, "a*": 1, "b*": 0, "C*": 1}, "sunlight_absorbed_by_an_opaque_piece_percent": 47, "daylight_through_a_10_nm_film_percent": 24, "width_of_hyperbolic_range_eV": 0.0, "absorption_of_a_small_sphere_in_water_um2_per_um3": {"400 to 700 nm": 15, "700 to 1350 nm": 5.1}, "mean_interband_ε2_from_800_to_2500_nm": 15}, "structure": {"cell": {"a": 3.565, "c": 17.959}, "sites": [["Y", "1a", 0, 0, 0], ["Y", "2g", 0, 0, 0.1985], ["Y", "2g", 0, 0, 0.3963], ["Zn", "2h", 0.5, 0.5, 0.0998], ["Zn", "2h", 0.5, 0.5, 0.2973], ["Al", "1d", 0.5, 0.5, 0.5]], "relaxed_in": "r²SCAN", "starting_structure": "a calculated one from the Alexandria database"}, "ground_state": {"method": "r²SCAN", "program": "dft", "energy_above_hull_meV_per_atom": 2, "magnetic_order": "none"}, "notes_on_the_results": {"notes": ["The free electrons' plasma energy is 3.62 eV (3.9 across c and 3.1 along c). The plasmon is given for light polarised across c, where the crystal conducts best. That polarisation's ε₁ first rises through zero at 0.88 eV, but with an ε₂ of 11 that is too damped to count as a plasmon. The lowest zero that is sharp, or has little loss, is the plasmon at 12.86 eV.", "Up to 8 eV, the mean ε₂ of the transitions between bands has local peaks of 25 at 1.6 eV and 6.8 at 6.5 eV. For light polarised across c, the ε₂ of the transitions between bands is already over 1 at 0.3 eV, the lowest energy that is looked at, so no onset is given. A clear window, in which it stays under 1 just above the plasmon, is looked for only where the plasmon lies under 5 eV.", "Between 0.5 and 5 eV, a small sphere of it in water absorbs with its most prominent peak at 0.84 eV, where its cross-section for each volume is 7.9 μm² per μm³ and ε is −3.1 + 11i for the polarisation that absorbs most. By 5 eV that cross-section has risen further, to 113. The sphere's plasmon needs ε₁ near −3.5 and a small ε₂.", "From 2.29 eV to 2.48 eV, ε₁ is negative for one polarisation and positive for another. But to count as hyperbolic it has to be larger in size than ε₂ in both, and no such range is 0.05 eV wide. Within that stretch it comes nearest at 2.42 eV, where ε is 0.81 + 18i across c and −0.77 + 18i along c."]}, "run_times": {"this_property": ["r²SCAN single point with independent-particle optics (10 atoms, 288 k-points, 146 bands, k·p interpolation between the k-points): 91 s on 4 vCPUs (AMD EPYC)."]}}